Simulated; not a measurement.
{"formula": "ScPdCuSi2", "space_group": "I-4m2", "property": "optical response and colour of a metal", "method": {"name": "r²SCAN", "program": "dft", "known_error": "In our tests on 21 metals, its reflectance near 633 nm missed the measured one by 4 percentage points in the median, but by 19 to 28 in copper, TiN and AuAl₂, and in an earlier test by 38 in VN."}, "notes": ["The spectrum is that of independent particles, without local fields or spin–orbit coupling. The free electrons' damping isn't calculated, but taken as 0.1 eV. The transitions between bands are smeared by 0.1 eV, and their lifetimes, which would smooth peaks and dips, are left out.", "A reflectance is a flat surface's at normal incidence, and the colour is that of its mirror reflection in daylight. They and ε are means over polarisations. The film is free-standing and has that mean ε, and the sunlight is AM1.5G. The sphere is far smaller than the wavelength, and a value for a range is a mean over photon energy.", "r²SCAN puts the filled d bands of Cu too high, so any transitions from them begin too low, in a true metal by some tenths of an eV.", "The lowest plasmon is taken as the first energy at which ε₁ rises through zero with an ε₂ under 2, or under 5 if that zero is sharp. The strongest peak of energy loss can lie far higher. Over 8 eV ε₁ often grazes zero, so the plasmon can be many eV wide, and another zero could have counted. Its energy hasn't been tested against measurement."], "values": {"unscreened_plasma_energy_of_free_electrons_eV": 5.32, "least_unscreened_plasma_energy_over_polarisations_eV": 4.78, "polarisation_of_plasmon_and_onset": "along c", "lowest_plasmon_eV": 16.68, "interband_onset_eV": null, "reflectance_percent": {"450 nm": 46, "550 nm": 47, "633 nm": 48, "650 nm": 48}, "permittivity_at_633_nm": {"ε1": 0.79, "ε2": 15}, "interband_ε2": {"0.5 eV": 26, "0.75 eV": 38, "1 eV": 26, "1.25 eV": 20, "1.5 eV": 14, "2 eV": 15, "3 eV": 11, "5 eV": 9.7}, "colour_CIELAB": {"L*": 74, "a*": 1, "b*": 1, "C*": 2}, "sunlight_absorbed_by_an_opaque_piece_percent": 43, "daylight_through_a_10_nm_film_percent": 31, "width_of_hyperbolic_range_eV": 0.0, "absorption_of_a_small_sphere_in_water_um2_per_um3": {"400 to 700 nm": 18, "700 to 1350 nm": 7.1}, "mean_interband_ε2_from_800_to_2500_nm": 25}, "structure": {"cell": {"a": 3.876, "c": 10.164}, "sites": [["Sc", "2a", 0, 0, 0], ["Pd", "2c", 0, 0.5, 0.25], ["Cu", "2d", 0, 0.5, 0.75], ["Si", "4e", 0, 0, 0.3886]], "relaxed_in": "r²SCAN", "starting_structure": "a calculated one from the Alexandria database"}, "ground_state": {"method": "r²SCAN", "program": "dft", "energy_above_hull_meV_per_atom": 0, "magnetic_order": "none"}, "notes_on_the_results": {"notes": ["The free electrons' plasma energy is 5.32 eV (4.8 across c and 6.3 along c). The plasmon is given for light polarised along c, where the crystal conducts best. That polarisation's ε₁ first rises through zero at 2.55 eV, but with an ε₂ of 9.9 that is too damped to count as a plasmon. The lowest zero that is sharp, or has little loss, is the plasmon at 16.68 eV.", "Up to 8 eV, the mean ε₂ of the transitions between bands has local peaks of 38 at 0.8 eV and 9.9 at 5.1 eV. For light polarised along c, the ε₂ of the transitions between bands is already over 1 at 0.3 eV, the lowest energy that is looked at, so no onset is given. A clear window, in which it stays under 1 just above the plasmon, is looked for only where the plasmon lies under 5 eV.", "At 633 nm, by axis, ε is 1.6 + 17i across c and −0.74 + 12i along c. Depending on the polarisation, it reflects 49% across c and 46% along c, a contrast of 3 points.", "Between 0.5 and 5 eV, a small sphere of it in water absorbs with its most prominent peak at 4.56 eV, where its cross-section for each volume is 52 μm² per μm³ and ε is −0.50 + 7.1i for the polarisation that absorbs most. The sphere's plasmon needs ε₁ near −3.5 and a small ε₂.", "From 3.44 eV to 4.63 eV, ε₁ is negative for one polarisation and positive for another, and that is the widest of several such stretches. But to count as hyperbolic it has to be larger in size than ε₂ in both, and no such range is 0.05 eV wide. Within that stretch it comes nearest at 3.88 eV, where ε is −1.3 + 9.8i across c and 2.5 + 8.0i along c."]}, "run_times": {"this_property": ["r²SCAN single point with independent-particle optics (5 atoms, 864 k-points, 34 empty bands, k·p interpolation between the k-points): 6.2 min on 4 vCPUs (AMD EPYC)."]}}